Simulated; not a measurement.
{"formula": "Ca2GaRhO6", "space_group": "P2_1/c", "property": "magnetic ground state among collinear orders", "method": {"name": "r²SCAN", "program": "dft", "known_error": "On oxides and halides that come out as metals without a U in our tests, it told rightly whether a magnet has a net moment or is an antiferromagnet in 25 of 44, and gave moments to 32 of 38 that have no magnetic order. Its competing phases and elements may have used one too. Put on one zero, their energies agreed within 0.13 meV per atom in nine of ten, but about one magnetic run in fifty ended in another state."}, "notes": ["The moments are spins alone, and a site's is that within a sphere whose radius is about 0.4 of its atom's shortest bond. That holds only a third to three quarters of a 4d or 5d ion's spin.", "A label such as O1 counts that element's sites, in the structure's order.", "Without a U, r²SCAN can turn an insulating oxide or halide with moments into a metal.", "r²SCAN can give a metal moments that are too large, or that the real one lacks, and can choose the wrong order."], "caution": "Some of these results are doubtful; see the notes after them.", "values": {"magnetic_order": "ferromagnetic", "kind_of_order_is_decided_in_this_method": false, "net_moment_μB_per_formula_unit": 2.0, "magnetisation_T": 0.21, "site_moments_μB": {"Rh": 0.87, "O1": 0.13, "O2": 0.16, "O3": 0.14}, "spin_polarisation_at_fermi_level_percent": -100, "whole_band_gap_of_the_insulating_spin_eV": 2.02, "list_of_orders": [{"order": "parallel spins", "energy_meV_per_magnetic_atom": 0}, {"order": "spins opposed in none of the Rh–Rh pairs at 5.34 Å, 1/4 at 5.39 Å and half at 5.47 Å", "energy_meV_per_magnetic_atom": 6.8}, {"order": "spins opposed in all of the Rh–Rh pairs at 5.34 Å, half at 5.39 Å and none at 5.47 Å", "energy_meV_per_magnetic_atom": 11.1}, {"order": "spins opposed in none of the Rh–Rh pairs at 5.34 Å, half at 5.39 Å and none at 5.47 Å", "energy_meV_per_magnetic_atom": 13.9}]}, "structure": {"cell": {"a": 5.338, "b": 5.472, "c": 9.277, "beta": 125.03}, "sites": [["Ca", "4e", 0.2607, 0.0526, 0.749], ["Ga", "2a", 0, 0, 0], ["Rh", "2d", 0.5, 0, 0.5], ["O", "4e", 0.1625, 0.0233, 0.2495], ["O", "4e", 0.249, 0.7032, 0.0436], ["O", "4e", 0.3443, 0.2055, 0.0467]], "relaxed_in": "r²SCAN", "starting_structure": "a calculated one from the Alexandria database"}, "ground_state": {"method": "r²SCAN", "program": "dft", "energy_above_hull_meV_per_atom": 37}, "notes_on_the_results": {"notes": ["By their coarse meshes of k-points, the list's energies can be several meV off.", "The polarisation is averaged over about 0.1 eV, and is negative since it favours the minority spin.", "The magnetic order is undecided, since the lowest states are too close to rank with confidence. One of them has opposed spins and no net moment, and the values are for another.", "This is the lowest state found from ten collinear starts. The list's distances and energies, per Rh, are from rougher runs with fewer k-points, on the structure relaxed from parallel spins. With the two compared states relaxed and with the full k-points, the best other state (spins opposed in none of the pairs at 5.34 Å, all at 5.39 Å and none at 5.47 Å) lies 1.8 meV per Rh higher. The list leaves out further states, from +14.2 up.", "It is a half-metal, with its gap in the majority spin.", "The ground state leaves out spin–orbit coupling, which is strong on Rh, and can change or remove the moments, and with them the order and any gap."]}}